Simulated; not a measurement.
{"formula": "La6SnAs2Se3", "space_group": "C2/m", "property": "electric field gradients and quadrupole couplings", "method": {"name": "r²SCAN+rVV10", "program": "dft", "known_error": "In our tests on 74 crystals, 83 quadrupole couplings of various elements lay typically 10% from the measured ones, and within 25% four times in five, though small ones can be far off."}, "notes": ["The gradients are for atoms at rest. Vzz is the tensor's principal value of largest size. A coupling is the size of eQVzz/h, for the isotope's tabulated quadrupole moment Q (Stone, IAEA, INDC(NDS)-0833, 2021). A site's number counts its element's sites in the structure's order.", "Spin–orbit coupling is left out, which can move the gradients at and beside Sn. In our tests it moved some heavy elements' by next to nothing, and Bi's in Bi₂Se₃ by over half."], "caution": "Some of these results are doubtful; see the notes after them.", "values": {"sites": {"La1": {"Vzz_1e21_V_per_m2": -3.74, "asymmetry": 0.1, "isotope": "139La", "quadrupole_coupling_size_MHz": 18.6, "highest_NQR_line_MHz": 3.99}, "La2": {"Vzz_1e21_V_per_m2": 0.59, "asymmetry": 0.89, "isotope": "139La", "quadrupole_coupling_size_MHz": 2.95, "highest_NQR_line_MHz": 0.578}, "La3": {"Vzz_1e21_V_per_m2": 3.75, "asymmetry": 0.41, "isotope": "139La", "quadrupole_coupling_size_MHz": 18.7, "highest_NQR_line_MHz": 3.93}, "Sn": {"Vzz_1e21_V_per_m2": -0.97, "asymmetry": 0.39}, "As": {"Vzz_1e21_V_per_m2": 1.39, "asymmetry": 0.4, "Vzz_axis": "at 58° to its shortest bond (to La)", "isotope": "75As", "quadrupole_coupling_size_MHz": 10.5, "highest_NQR_line_MHz": 5.38}, "Se1": {"Vzz_1e21_V_per_m2": -2.72, "asymmetry": 0.4}, "Se2": {"Vzz_1e21_V_per_m2": -2.17, "asymmetry": 0.05}}}, "structure": {"cell": {"a": 19.109, "b": 4.397, "c": 8.758, "beta": 102.97}, "sites": [["La", "4i", 0.1686, 0, 0.0908], ["La", "4i", 0.1689, 0, 0.5781], ["La", "4i", 0.4975, 0, 0.7434], ["Sn", "2a", 0, 0, 0], ["As", "4i", 0.3316, 0, 0.6641], ["Se", "2c", 0, 0, 0.5], ["Se", "4i", 0.3338, 0, 0.1683]], "relaxed_in": "r²SCAN+rVV10", "starting_structure": "a calculated one from the Alexandria database"}, "ground_state": {"method": "r²SCAN+rVV10", "program": "dft", "energy_above_hull_meV_per_atom": 18, "magnetic_order": "none"}, "notes_on_the_results": {"notes": ["By Löwdin's projections, As's p orbital along the axis of Vzz holds 1.32 electrons, and the two across it 1.32 each on average. These counts move charge from anions to cations, so they compare only between sites with like neighbours, and to about 0.03 electron. In our tests an imbalance of under 0.2 electron followed the gradient poorly.", "At La1, La2, La3, Sn, Se1 and Se2, a coarser mesh of k-points may change the gradient by up to a quarter, or by 0.04 × 10²¹ V/m² where it is small.", "Where the asymmetry is near 1, Vzz's sign and axis say little."]}, "run_times": {"this_property": ["r²SCAN+rVV10 single point with electric field gradients, 2 runs (12 atoms): 21 s (288 k-points) and 30 s (600 k-points) on 16 vCPUs (AMD EPYC).", "r²SCAN+rVV10 single point (12 atoms, 288 k-points): 33 s on 16 vCPUs (AMD EPYC).", "Together these used 22 vCPU-minutes."]}}